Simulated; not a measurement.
{"material": "amorphous P₀.₇Al₀.₃O₁.₈₉N₀.₂₁ on GaN", "family": "amorphous insulators on GaN and silicon carbide", "design": {"channel": "GaN", "host": "P", "guest": "Al", "share": 0.3, "nitrogen": 0.1}, "what": "one periodic stack of amorphous P₀.₇Al₀.₃O₁.₈₉N₀.₂₁ and GaN(0001), with two interfaces", "formula": "Al12Ga120H18N129O81P27", "method": "Quenched from the melt with the learned potential PET-MAD, and partly relaxed in r²SCAN with the channel's inner planes held. The barriers use this stack's line-up, HSE06 edges for the channel, and dielectric-dependent PBE0 edges for the vibrating glass. The channel is two mirrored halves, whose backs are capped with hydrogen and face each other across a gap.", "check_against_measurements": {"summary": "Barriers for holes were compared with 18 photoemission values from three groups, mostly of simple oxides on GaN. A change of insulator within one group's values was 0.63 eV off, against 1.03 eV for predicting no change, but among the metal oxides alone it was hardly better than predicting no change. Barriers for electrons failed the same check (1.6 eV off, no better than no change), and oxynitrides, the interface's own dipole and the other properties are unchecked.", "properties": {"barrier for holes": {"bar": "missed, with an error in a change of 0.63 eV, where 0.5 was allowed and predicting no change gives 1.03", "least_change_taken_as_resolved": "0.65 eV"}}, "failed": {"barrier for electrons": "an error in a change of 1.63 eV, against a bar of 0.50 and 1.60 for predicting no change"}}, "known_limit": "Against 12 measured cases on GaN and SiC, ten of this method's conduction edges were within about 0.8 eV, as often high as low. MgO's was about 3 eV too low, and that of an oxide of Al and Ti 1.5 eV too high. So a change in the barrier for electrons between insulators was no better than predicting none.", "caveats": ["By our own rule, a cell is partly crystallised if its cations' strongest Bragg peak is over half a perfect crystal's. Glassy ones have 0.15 to 0.4 of it, and some lie between.", "The hybrid's gaps of these glasses can miss those of real films by about 2 eV either way. Silica's is 9.9 eV against a measured 8.9 (Afanas'ev and Stesmans, 2000), and MgO's barriers on GaN are 2.3 eV for holes and 0.1 for electrons, against a measured 1.2 and 2.8 (Supardan and colleagues, 2019)."], "quench_ps": 13.8, "partly_crystallised": false, "strongest_bragg_peak_of_the_cations": 0.248, "barriers_ev": {"electrons": 3.929, "holes": 1.707}, "r2scan_gap_at_one_k_point_ev": 1.805, "largest_force_left_ev_angstrom": 0.102, "structure_from_learned_potential": {"lattice_angstrom": [[9.567, 5.524, 0.0], [-9.567, 5.524, 0.0], [0.0, 0.0, 47.815]], "sites_fractional": [["Ga", 0.9972, 0.5038, 0.5869], ["Ga", 0.1677, 0.8348, 0.5851], ["Ga", 0.0018, 0.0039, 0.5868], ["Ga", 0.1735, 0.3405, 0.5875], ["Ga", 0.3302, 0.6632, 0.5865], ["Ga", 0.3324, 0.1627, 0.5888], ["Ga", 0.4961, 0.502, 0.5868], ["Ga", 0.6653, 0.8338, 0.5806], ["Ga", 0.4975, 0.002, 0.5855], ["Ga", 0.6688, 0.3386, 0.5869], ["Ga", 0.8325, 0.6697, 0.5877], ["Ga", 0.8354, 0.168, 0.5869], ["N", 0.1654, 0.6666, 0.5733], ["N", 0.3331, 0.002, 0.5716], ["N", 0.1691, 0.1693, 0.5746], ["N", 0.3339, 0.5021, 0.5712], ["N", 0.4985, 0.8341, 0.5735], ["N", 0.4979, 0.333, 0.5752], ["N", 0.6664, 0.6677, 0.5731], ["N", 0.8334, 0.0006, 0.5727], ["N", 0.6683, 0.1693, 0.5745], ["N", 0.8321, 0.5041, 0.5723], ["N", 0.9991, 0.8359, 0.5741], ["N", 0.0016, 0.3365, 0.5748], ["Ga", 0.1663, 0.6662, 0.5325], ["Ga", 0.333, 0.0008, 0.5318], ["Ga", 0.1681, 0.1677, 0.5332], ["Ga", 0.3332, 0.5, 0.5318], ["Ga", 0.4981, 0.8329, 0.5318], ["Ga", 0.4992, 0.3327, 0.5334], ["Ga", 0.6667, 0.665, 0.5319], ["Ga", 0.8348, 0.0013, 0.5316], ["Ga", 0.6672, 0.1676, 0.5329], ["Ga", 0.8334, 0.5006, 0.5323], ["Ga", 0.9996, 0.8334, 0.5328], ["Ga", 0.0013, 0.3346, 0.5332], ["N", 0.0, 0.5, 0.5191], ["N", 0.1667, 0.8333, 0.5191], ["N", 0.0, 0.0, 0.5191], ["N", 0.1667, 0.3333, 0.5191], ["N", 0.3333, 0.6667, 0.5191], ["N", 0.3333, 0.1667, 0.5191], ["N", 0.5, 0.5, 0.5191], ["N", 0.6667, 0.8333, 0.5191], ["N", 0.5, 0.0, 0.5191], ["N", 0.6667, 0.3333, 0.5191], ["N", 0.8333, 0.6667, 0.5191], ["N", 0.8333, 0.1667, 0.5191], ["Ga", 0.0, 0.5, 0.4782], ["Ga", 0.1667, 0.8333, 0.4782], ["Ga", 0.0, 0.0, 0.4782], ["Ga", 0.1667, 0.3333, 0.4782], ["Ga", 0.3333, 0.6667, 0.4782], ["Ga", 0.3333, 0.1667, 0.4782], ["Ga", 0.5, 0.5, 0.4782], ["Ga", 0.6667, 0.8333, 0.4782], ["Ga", 0.5, 0.0, 0.4782], ["Ga", 0.6667, 0.3333, 0.4782], ["Ga", 0.8333, 0.6667, 0.4782], ["Ga", 0.8333, 0.1667, 0.4782], ["N", 0.1667, 0.6667, 0.4648], ["N", 0.3333, 1.0, 0.4648], ["N", 0.1667, 0.1667, 0.4648], ["N", 0.3333, 0.5, 0.4648], ["N", 0.5, 0.8333, 0.4648], ["N", 0.5, 0.3333, 0.4648], ["N", 0.6667, 0.6667, 0.4648], ["N", 0.8333, 1.0, 0.4648], ["N", 0.6667, 0.1667, 0.4648], ["N", 0.8333, 0.5, 0.4648], ["N", 0.0, 0.8333, 0.4648], ["N", 1.0, 0.3333, 0.4648], ["Ga", 0.1667, 0.6667, 0.4238], ["Ga", 0.3333, 1.0, 0.4238], ["Ga", 0.1667, 0.1667, 0.4238], ["Ga", 0.3333, 0.5, 0.4238], ["Ga", 0.5, 0.8333, 0.4238], ["Ga", 0.5, 0.3333, 0.4238], ["Ga", 0.6667, 0.6667, 0.4238], ["Ga", 0.8333, 1.0, 0.4238], ["Ga", 0.6667, 0.1667, 0.4238], ["Ga", 0.8333, 0.5, 0.4238], ["Ga", 0.0, 0.8333, 0.4238], ["Ga", 1.0, 0.3333, 0.4238], ["N", 0.0, 0.5, 0.4105], ["N", 0.1667, 0.8333, 0.4105], ["N", 0.0, 0.0, 0.4105], ["N", 0.1667, 0.3333, 0.4105], ["N", 0.3333, 0.6667, 0.4105], ["N", 0.3333, 0.1667, 0.4105], ["N", 0.5, 0.5, 0.4105], ["N", 0.6667, 0.8333, 0.4105], ["N", 0.5, 0.0, 0.4105], ["N", 0.6667, 0.3333, 0.4105], ["N", 0.8333, 0.6667, 0.4105], ["N", 0.8333, 0.1667, 0.4105], ["Ga", 0.0, 0.5, 0.3695], ["Ga", 0.1667, 0.8333, 0.3695], ["Ga", 0.0, 0.0, 0.3695], ["Ga", 0.1667, 0.3333, 0.3695], ["Ga", 0.3333, 0.6667, 0.3695], ["Ga", 0.3333, 0.1667, 0.3695], ["Ga", 0.5, 0.5, 0.3695], ["Ga", 0.6667, 0.8333, 0.3695], ["Ga", 0.5, 0.0, 0.3695], ["Ga", 0.6667, 0.3333, 0.3695], ["Ga", 0.8333, 0.6667, 0.3695], ["Ga", 0.8333, 0.1667, 0.3695], ["N", 0.1667, 0.6667, 0.3561], ["N", 0.3333, 1.0, 0.3561], ["N", 0.1667, 0.1667, 0.3561], ["N", 0.3333, 0.5, 0.3561], ["N", 0.5, 0.8333, 0.3561], ["N", 0.5, 0.3333, 0.3561], ["N", 0.6667, 0.6667, 0.3561], ["N", 0.8333, 1.0, 0.3561], ["N", 0.6667, 0.1667, 0.3561], ["N", 0.8333, 0.5, 0.3561], ["N", 0.0, 0.8333, 0.3561], ["N", 1.0, 0.3333, 0.3561], ["H", 0.3333, 1.0, 0.3348], ["H", 0.1667, 0.1667, 0.3348], ["H", 0.3333, 0.5, 0.3348], ["H", 0.5, 0.8333, 0.3348], ["H", 0.6667, 0.6667, 0.3348], ["H", 0.6667, 0.1667, 0.3348], ["H", 0.8333, 0.5, 0.3348], ["H", 0.0, 0.8333, 0.3348], ["H", 1.0, 0.3333, 0.3348], ["Ga", 0.001, 0.5003, 0.0026], ["Ga", 0.1685, 0.8349, 0.0016], ["Ga", 0.0007, 0.0035, 0.9991], ["Ga", 0.1679, 0.3327, 0.9996], ["Ga", 0.3322, 0.6637, 0.9997], ["Ga", 0.3329, 0.1627, 0.0012], ["Ga", 0.4958, 0.4965, 0.999], ["Ga", 0.671, 0.8276, 0.9972], ["Ga", 0.5027, 0.0003, 0.0023], ["Ga", 0.6662, 0.3367, 0.0005], ["Ga", 0.838, 0.6714, 0.0001], ["Ga", 0.8361, 0.1695, 0.9981], ["N", 0.1684, 0.6668, 0.0142], ["N", 0.3359, 0.9992, 0.0156], ["N", 0.1697, 0.1687, 0.0135], ["N", 0.3312, 0.4995, 0.0138], ["N", 0.5032, 0.8298, 0.0113], ["N", 0.4986, 0.3315, 0.0132], ["N", 0.6658, 0.6621, 0.0128], ["N", 0.8278, 0.999, 0.0124], ["N", 0.6706, 0.1697, 0.0127], ["N", 0.8348, 0.5036, 0.0139], ["N", 0.0032, 0.8383, 0.0136], ["N", 0.001, 0.3321, 0.0135], ["Ga", 0.1675, 0.667, 0.0547], ["Ga", 0.3334, 0.0, 0.0553], ["Ga", 0.1669, 0.1669, 0.0541], ["Ga", 0.3329, 0.4996, 0.0542], ["Ga", 0.501, 0.8321, 0.0535], ["Ga", 0.4997, 0.3333, 0.0541], ["Ga", 0.6664, 0.6661, 0.0537], ["Ga", 0.832, 0.9997, 0.0534], ["Ga", 0.6683, 0.1676, 0.054], ["Ga", 0.8334, 0.501, 0.0546], ["Ga", 0.0005, 0.8345, 0.0543], ["Ga", 0.0002, 0.3324, 0.0543], ["N", 0.0, 0.5, 0.0677], ["N", 0.1667, 0.8333, 0.0677], ["N", 0.0, 0.0, 0.0677], ["N", 0.1667, 0.3333, 0.0677], ["N", 0.3333, 0.6667, 0.0677], ["N", 0.3333, 0.1667, 0.0677], ["N", 0.5, 0.5, 0.0677], ["N", 0.6667, 0.8333, 0.0677], ["N", 0.5, 0.0, 0.0677], ["N", 0.6667, 0.3333, 0.0677], ["N", 0.8333, 0.6667, 0.0677], ["N", 0.8333, 0.1667, 0.0677], ["Ga", 0.0, 0.5, 0.1086], ["Ga", 0.1667, 0.8333, 0.1086], ["Ga", 0.0, 0.0, 0.1086], ["Ga", 0.1667, 0.3333, 0.1086], ["Ga", 0.3333, 0.6667, 0.1086], ["Ga", 0.3333, 0.1667, 0.1086], ["Ga", 0.5, 0.5, 0.1086], ["Ga", 0.6667, 0.8333, 0.1086], ["Ga", 0.5, 0.0, 0.1086], ["Ga", 0.6667, 0.3333, 0.1086], ["Ga", 0.8333, 0.6667, 0.1086], ["Ga", 0.8333, 0.1667, 0.1086], ["N", 0.1667, 0.6667, 0.122], ["N", 0.3333, 1.0, 0.122], ["N", 0.1667, 0.1667, 0.122], ["N", 0.3333, 0.5, 0.122], ["N", 0.5, 0.8333, 0.122], ["N", 0.5, 0.3333, 0.122], ["N", 0.6667, 0.6667, 0.122], ["N", 0.8333, 1.0, 0.122], ["N", 0.6667, 0.1667, 0.122], ["N", 0.8333, 0.5, 0.122], ["N", 0.0, 0.8333, 0.122], ["N", 1.0, 0.3333, 0.122], ["Ga", 0.1667, 0.6667, 0.163], ["Ga", 0.3333, 1.0, 0.163], ["Ga", 0.1667, 0.1667, 0.163], ["Ga", 0.3333, 0.5, 0.163], ["Ga", 0.5, 0.8333, 0.163], ["Ga", 0.5, 0.3333, 0.163], ["Ga", 0.6667, 0.6667, 0.163], ["Ga", 0.8333, 1.0, 0.163], ["Ga", 0.6667, 0.1667, 0.163], ["Ga", 0.8333, 0.5, 0.163], ["Ga", 0.0, 0.8333, 0.163], ["Ga", 1.0, 0.3333, 0.163], ["N", 0.0, 0.5, 0.1763], ["N", 0.1667, 0.8333, 0.1763], ["N", 0.0, 0.0, 0.1763], ["N", 0.1667, 0.3333, 0.1763], ["N", 0.3333, 0.6667, 0.1763], ["N", 0.3333, 0.1667, 0.1763], ["N", 0.5, 0.5, 0.1763], ["N", 0.6667, 0.8333, 0.1763], ["N", 0.5, 0.0, 0.1763], ["N", 0.6667, 0.3333, 0.1763], ["N", 0.8333, 0.6667, 0.1763], ["N", 0.8333, 0.1667, 0.1763], ["Ga", 0.0, 0.5, 0.2173], ["Ga", 0.1667, 0.8333, 0.2173], ["Ga", 0.0, 0.0, 0.2173], ["Ga", 0.1667, 0.3333, 0.2173], ["Ga", 0.3333, 0.6667, 0.2173], ["Ga", 0.3333, 0.1667, 0.2173], ["Ga", 0.5, 0.5, 0.2173], ["Ga", 0.6667, 0.8333, 0.2173], ["Ga", 0.5, 0.0, 0.2173], ["Ga", 0.6667, 0.3333, 0.2173], ["Ga", 0.8333, 0.6667, 0.2173], ["Ga", 0.8333, 0.1667, 0.2173], ["N", 0.1667, 0.6667, 0.2307], ["N", 0.3333, 1.0, 0.2307], ["N", 0.1667, 0.1667, 0.2307], ["N", 0.3333, 0.5, 0.2307], ["N", 0.5, 0.8333, 0.2307], ["N", 0.5, 0.3333, 0.2307], ["N", 0.6667, 0.6667, 0.2307], ["N", 0.8333, 1.0, 0.2307], ["N", 0.6667, 0.1667, 0.2307], ["N", 0.8333, 0.5, 0.2307], ["N", 0.0, 0.8333, 0.2307], ["N", 1.0, 0.3333, 0.2307], ["H", 0.3333, 1.0, 0.252], ["H", 0.1667, 0.1667, 0.252], ["H", 0.3333, 0.5, 0.252], ["H", 0.5, 0.8333, 0.252], ["H", 0.6667, 0.6667, 0.252], ["H", 0.6667, 0.1667, 0.252], ["H", 0.8333, 0.5, 0.252], ["H", 0.0, 0.8333, 0.252], ["H", 1.0, 0.3333, 0.252], ["P", 0.4893, 0.906, 0.7464], ["O", 0.8857, 0.1492, 0.7307], ["O", 0.9634, 0.5212, 0.6247], ["P", 0.1569, 0.6801, 0.8833], ["O", 0.4359, 0.9023, 0.7175], ["O", 0.0323, 0.9902, 0.7194], ["N", 0.5376, 0.2124, 0.8205], ["O", 0.3323, 0.1154, 0.6269], ["O", 0.1212, 0.9424, 0.9047], ["P", 0.8308, 0.8637, 0.7895], ["O", 0.6802, 0.7909, 0.9585], ["O", 0.8317, 0.5138, 0.6682], ["P", 0.6592, 0.7058, 0.7101], ["P", 0.9638, 0.6072, 0.7327], ["P", 0.8071, 0.0904, 0.7577], ["P", 0.0227, 0.7389, 0.7858], ["O", 0.0364, 0.6343, 0.8639], ["N", 0.8149, 0.6477, 0.6271], ["O", 0.8073, 0.7547, 0.724], ["Al", 0.8509, 0.3705, 0.9472], ["P", 0.9228, 0.042, 0.8422], ["O", 0.9895, 0.0425, 0.9636], ["P", 0.3419, 0.5127, 0.6374], ["O", 0.36, 0.9948, 0.9218], ["O", 0.7893, 0.0132, 0.8618], ["O", 0.3022, 0.0631, 0.7353], ["O", 0.6587, 0.6438, 0.6816], ["O", 0.724, 0.1782, 0.8428], ["O", 0.3261, 0.9477, 0.6666], ["O", 0.8666, 0.722, 0.9622], ["N", 0.5425, 0.6291, 0.7311], ["N", 0.984, 0.1785, 0.826], ["O", 0.4829, 0.5341, 0.6237], ["Al", 0.6689, 0.433, 0.9295], ["O", 0.4656, 0.7538, 0.8977], ["O", 0.3209, 0.6327, 0.6239], ["O", 0.7846, 0.4222, 0.8323], ["O", 0.329, 0.4995, 0.9091], ["O", 0.4983, 0.2505, 0.7684], ["P", 0.663, 0.9245, 0.675], ["O", 0.6185, 0.2873, 0.8709], ["N", 0.3518, 0.1109, 0.8769], ["O", 0.2204, 0.3712, 0.6245], ["O", 0.4813, 0.0057, 0.9637], ["O", 0.9913, 0.0206, 0.6253], ["O", 0.3113, 0.0891, 0.7918], ["O", 0.815, 0.5142, 0.7192], ["P", 0.6647, 0.2834, 0.8401], ["N", 0.759, 0.9038, 0.6505], ["P", 0.0569, 0.3422, 0.8334], ["Al", 0.4536, 0.8886, 0.8815], ["O", 0.3487, 0.5189, 0.6678], ["Al", 0.9871, 0.99, 0.9017], ["N", 0.2701, 0.8479, 0.8797], ["O", 0.6946, 0.3635, 0.9626], ["O", 0.1247, 0.6419, 0.9138], ["O", 0.9882, 0.3785, 0.8574], ["O", 0.682, 0.857, 0.7028], ["P", 0.4128, 0.6032, 0.7489], ["O", 0.5092, 0.8418, 0.6677], ["O", 0.6783, 0.5976, 0.9277], ["O", 0.8469, 0.8438, 0.918], ["P", 0.3374, 0.9832, 0.9547], ["P", 0.8273, 0.5127, 0.6356], ["O", 0.1961, 0.8535, 0.623], ["O", 0.21, 0.3848, 0.8391], ["P", 0.9596, 0.8484, 0.709], ["O", 0.8351, 0.3262, 0.695], ["O", 0.9373, 0.8229, 0.6776], ["O", 0.4446, 0.5847, 0.8603], ["P", 0.4451, 0.2392, 0.8003], ["P", 0.7547, 0.4016, 0.6938], ["Al", 0.0065, 0.185, 0.9459], ["P", 0.8987, 0.0608, 0.6426], ["O", 0.4536, 0.4734, 0.9624], ["O", 0.9956, 0.9982, 0.8633], ["O", 0.5361, 0.9193, 0.8471], ["O", 0.6146, 0.0475, 0.8892], ["O", 0.0029, 0.516, 0.9633], ["O", 0.1611, 0.3378, 0.9595], ["O", 0.7945, 0.1775, 0.779], ["P", 0.3771, 0.6065, 0.8858], ["O", 0.319, 0.1072, 0.9632], ["O", 0.6956, 0.7403, 0.7848], ["O", 0.9184, 0.6263, 0.7627], ["O", 0.0114, 0.1491, 0.9113], ["O", 0.2186, 0.6569, 0.6898], ["O", 0.8665, 0.9927, 0.7697], ["P", 0.1595, 0.5313, 0.7103], ["O", 0.7019, 0.3735, 0.6252], ["O", 0.9723, 0.1463, 0.6683], ["O", 0.5073, 0.3137, 0.9126], ["O", 0.8478, 0.1435, 0.6246], ["Al", 0.1582, 0.6589, 0.9499], ["O", 0.0286, 0.7547, 0.718], ["P", 0.667, 0.0413, 0.8599], ["O", 0.8696, 0.224, 0.9587], ["Al", 0.9721, 0.5139, 0.8341], ["O", 0.4268, 0.7582, 0.7585], ["O", 0.3754, 0.5214, 0.7744], ["O", 0.2955, 0.6255, 0.9601], ["Al", 0.9148, 0.2218, 0.6958], ["O", 0.9832, 0.6577, 0.8127], ["O", 0.4636, 0.9854, 0.6232], ["Al", 0.359, 0.8266, 0.6845], ["P", 0.3296, 0.9784, 0.6355], ["O", 0.0884, 0.3866, 0.6978], ["O", 0.2444, 0.6101, 0.8725], ["O", 0.4073, 0.3471, 0.8089], ["Al", 0.7889, 0.7453, 0.6559], ["O", 0.649, 0.9708, 0.7475], ["N", 0.2078, 0.8346, 0.9626], ["O", 0.7225, 0.0751, 0.6823], ["O", 0.2902, 0.5481, 0.7268], ["Al", 0.3198, 0.4837, 0.9469], ["P", 0.2647, 0.9789, 0.8951], ["P", 0.4712, 0.2646, 0.8826], ["O", 0.4455, 0.3611, 0.8646], ["Al", 0.3792, 0.4255, 0.8396], ["O", 0.6037, 0.3313, 0.6928], ["P", 0.7684, 0.7413, 0.9417], ["P", 0.3766, 0.0891, 0.7613], ["N", 0.0617, 0.5482, 0.7325], ["O", 0.4549, 0.9994, 0.766], ["O", 0.9648, 0.8484, 0.7861], ["O", 0.8451, 0.9156, 0.821], ["O", 0.0495, 0.4388, 0.8106], ["O", 0.8088, 0.4194, 0.9164], ["O", 0.167, 0.8127, 0.776]]}, "structure_after_r2scan": {"lattice_angstrom": [[9.567, 5.524, 0.0], [-9.567, 5.524, 0.0], [0.0, 0.0, 47.815]], "sites_fractional": [["Ga", 0.9974, 0.5032, 0.5873], ["Ga", 0.1678, 0.834, 0.5853], ["Ga", 0.0018, 0.0027, 0.5866], ["Ga", 0.1734, 0.3386, 0.5874], ["Ga", 0.3292, 0.6613, 0.5871], ["Ga", 0.3317, 0.1616, 0.5893], ["Ga", 0.4965, 0.502, 0.587], ["Ga", 0.6657, 0.8334, 0.5826], ["Ga", 0.4972, 0.0011, 0.586], ["Ga", 0.6687, 0.3376, 0.5872], ["Ga", 0.8327, 0.668, 0.5877], ["Ga", 0.8362, 0.1679, 0.5867], ["N", 0.1652, 0.6658, 0.5734], ["N", 0.3333, 0.0017, 0.5717], ["N", 0.1691, 0.168, 0.5744], ["N", 0.3341, 0.5015, 0.5712], ["N", 0.4982, 0.8328, 0.5742], ["N", 0.4977, 0.3322, 0.5755], ["N", 0.6669, 0.6678, 0.5734], ["N", 0.833, 0.9996, 0.5728], ["N", 0.6683, 0.1684, 0.5746], ["N", 0.8323, 0.5027, 0.5723], ["N", 0.9993, 0.835, 0.574], ["N", 0.0025, 0.3368, 0.5747], ["Ga", 0.1662, 0.666, 0.5327], ["Ga", 0.3331, 0.0009, 0.532], ["Ga", 0.1682, 0.1675, 0.5332], ["Ga", 0.3333, 0.5, 0.5319], ["Ga", 0.4984, 0.8327, 0.5324], ["Ga", 0.499, 0.3325, 0.5336], ["Ga", 0.6668, 0.6656, 0.5323], ["Ga", 0.8341, 0.0006, 0.5319], ["Ga", 0.667, 0.1674, 0.533], ["Ga", 0.8334, 0.5004, 0.5323], ["Ga", 0.9996, 0.8332, 0.5329], ["Ga", 0.0014, 0.3348, 0.5332], ["N", 0.0, 0.5, 0.5191], ["N", 0.1667, 0.8333, 0.5191], ["N", 0.0, 0.0, 0.5191], ["N", 0.1667, 0.3333, 0.5191], ["N", 0.3333, 0.6667, 0.5191], ["N", 0.3333, 0.1667, 0.5191], ["N", 0.5, 0.5, 0.5191], ["N", 0.6667, 0.8333, 0.5191], ["N", 0.5, 0.0, 0.5191], ["N", 0.6667, 0.3333, 0.5191], ["N", 0.8333, 0.6667, 0.5191], ["N", 0.8333, 0.1667, 0.5191], ["Ga", 0.0, 0.5, 0.4782], ["Ga", 0.1667, 0.8333, 0.4782], ["Ga", 0.0, 0.0, 0.4782], ["Ga", 0.1667, 0.3333, 0.4782], ["Ga", 0.3333, 0.6667, 0.4782], ["Ga", 0.3333, 0.1667, 0.4782], ["Ga", 0.5, 0.5, 0.4782], ["Ga", 0.6667, 0.8333, 0.4782], ["Ga", 0.5, 0.0, 0.4782], ["Ga", 0.6667, 0.3333, 0.4782], ["Ga", 0.8333, 0.6667, 0.4782], ["Ga", 0.8333, 0.1667, 0.4782], ["N", 0.1667, 0.6667, 0.4648], ["N", 0.3333, 1.0, 0.4648], ["N", 0.1667, 0.1667, 0.4648], ["N", 0.3333, 0.5, 0.4648], ["N", 0.5, 0.8333, 0.4648], ["N", 0.5, 0.3333, 0.4648], ["N", 0.6667, 0.6667, 0.4648], ["N", 0.8333, 1.0, 0.4648], ["N", 0.6667, 0.1667, 0.4648], ["N", 0.8333, 0.5, 0.4648], ["N", 0.0, 0.8333, 0.4648], ["N", 1.0, 0.3333, 0.4648], ["Ga", 0.1667, 0.6667, 0.4238], ["Ga", 0.3333, 1.0, 0.4238], ["Ga", 0.1667, 0.1667, 0.4238], ["Ga", 0.3333, 0.5, 0.4238], ["Ga", 0.5, 0.8333, 0.4238], ["Ga", 0.5, 0.3333, 0.4238], ["Ga", 0.6667, 0.6667, 0.4238], ["Ga", 0.8333, 1.0, 0.4238], ["Ga", 0.6667, 0.1667, 0.4238], ["Ga", 0.8333, 0.5, 0.4238], ["Ga", 0.0, 0.8333, 0.4238], ["Ga", 1.0, 0.3333, 0.4238], ["N", 0.0, 0.5, 0.4105], ["N", 0.1667, 0.8333, 0.4105], ["N", 0.0, 0.0, 0.4105], ["N", 0.1667, 0.3333, 0.4105], ["N", 0.3333, 0.6667, 0.4105], ["N", 0.3333, 0.1667, 0.4105], ["N", 0.5, 0.5, 0.4105], ["N", 0.6667, 0.8333, 0.4105], ["N", 0.5, 0.0, 0.4105], ["N", 0.6667, 0.3333, 0.4105], ["N", 0.8333, 0.6667, 0.4105], ["N", 0.8333, 0.1667, 0.4105], ["Ga", 0.0, 0.5, 0.3695], ["Ga", 0.1667, 0.8333, 0.3695], ["Ga", 0.0, 0.0, 0.3695], ["Ga", 0.1667, 0.3333, 0.3695], ["Ga", 0.3333, 0.6667, 0.3695], ["Ga", 0.3333, 0.1667, 0.3695], ["Ga", 0.5, 0.5, 0.3695], ["Ga", 0.6667, 0.8333, 0.3695], ["Ga", 0.5, 0.0, 0.3695], ["Ga", 0.6667, 0.3333, 0.3695], ["Ga", 0.8333, 0.6667, 0.3695], ["Ga", 0.8333, 0.1667, 0.3695], ["N", 0.1667, 0.6667, 0.3561], ["N", 0.3333, 1.0, 0.3561], ["N", 0.1667, 0.1667, 0.3561], ["N", 0.3333, 0.5, 0.3561], ["N", 0.5, 0.8333, 0.3561], ["N", 0.5, 0.3333, 0.3561], ["N", 0.6667, 0.6667, 0.3561], ["N", 0.8333, 1.0, 0.3561], ["N", 0.6667, 0.1667, 0.3561], ["N", 0.8333, 0.5, 0.3561], ["N", 0.0, 0.8333, 0.3561], ["N", 1.0, 0.3333, 0.3561], ["H", 0.3333, 1.0, 0.3348], ["H", 0.1667, 0.1667, 0.3348], ["H", 0.3333, 0.5, 0.3348], ["H", 0.5, 0.8333, 0.3348], ["H", 0.6667, 0.6667, 0.3348], ["H", 0.6667, 0.1667, 0.3348], ["H", 0.8333, 0.5, 0.3348], ["H", 0.0, 0.8333, 0.3348], ["H", 1.0, 0.3333, 0.3348], ["Ga", 0.0015, 0.5011, 0.0023], ["Ga", 0.1691, 0.8355, 0.0015], ["Ga", 0.0014, 0.0049, 0.9993], ["Ga", 0.1689, 0.334, 0.9993], ["Ga", 0.3326, 0.6644, 0.9995], ["Ga", 0.3332, 0.1632, 0.0012], ["Ga", 0.4963, 0.4975, 0.999], ["Ga", 0.6721, 0.8285, 0.997], ["Ga", 0.5031, 0.0013, 0.0023], ["Ga", 0.667, 0.338, 0.0002], ["Ga", 0.8385, 0.6725, 0.0001], ["Ga", 0.8371, 0.1702, 0.998], ["N", 0.169, 0.6675, 0.0141], ["N", 0.3362, 0.9998, 0.0157], ["N", 0.1709, 0.1703, 0.0136], ["N", 0.3317, 0.5005, 0.0138], ["N", 0.504, 0.8306, 0.0112], ["N", 0.4992, 0.3322, 0.013], ["N", 0.6666, 0.6632, 0.0128], ["N", 0.8281, 0.9996, 0.0125], ["N", 0.6715, 0.171, 0.0125], ["N", 0.8356, 0.5046, 0.0138], ["N", 0.004, 0.8394, 0.0136], ["N", 0.002, 0.3332, 0.0134], ["Ga", 0.1675, 0.667, 0.0546], ["Ga", 0.3333, 0.0001, 0.0553], ["Ga", 0.1671, 0.1673, 0.0541], ["Ga", 0.3327, 0.4996, 0.0541], ["Ga", 0.501, 0.8321, 0.0534], ["Ga", 0.4997, 0.3334, 0.054], ["Ga", 0.6664, 0.6662, 0.0537], ["Ga", 0.8318, 0.9998, 0.0534], ["Ga", 0.6684, 0.1678, 0.0539], ["Ga", 0.8334, 0.5011, 0.0544], ["Ga", 0.0005, 0.8346, 0.0542], ["Ga", 0.0004, 0.3325, 0.0542], ["N", 0.0, 0.5, 0.0677], ["N", 0.1667, 0.8333, 0.0677], ["N", 0.0, 0.0, 0.0677], ["N", 0.1667, 0.3333, 0.0677], ["N", 0.3333, 0.6667, 0.0677], ["N", 0.3333, 0.1667, 0.0677], ["N", 0.5, 0.5, 0.0677], ["N", 0.6667, 0.8333, 0.0677], ["N", 0.5, 0.0, 0.0677], ["N", 0.6667, 0.3333, 0.0677], ["N", 0.8333, 0.6667, 0.0677], ["N", 0.8333, 0.1667, 0.0677], ["Ga", 0.0, 0.5, 0.1086], ["Ga", 0.1667, 0.8333, 0.1086], ["Ga", 0.0, 0.0, 0.1086], ["Ga", 0.1667, 0.3333, 0.1086], ["Ga", 0.3333, 0.6667, 0.1086], ["Ga", 0.3333, 0.1667, 0.1086], ["Ga", 0.5, 0.5, 0.1086], ["Ga", 0.6667, 0.8333, 0.1086], ["Ga", 0.5, 0.0, 0.1086], ["Ga", 0.6667, 0.3333, 0.1086], ["Ga", 0.8333, 0.6667, 0.1086], ["Ga", 0.8333, 0.1667, 0.1086], ["N", 0.1667, 0.6667, 0.122], ["N", 0.3333, 1.0, 0.122], ["N", 0.1667, 0.1667, 0.122], ["N", 0.3333, 0.5, 0.122], ["N", 0.5, 0.8333, 0.122], ["N", 0.5, 0.3333, 0.122], ["N", 0.6667, 0.6667, 0.122], ["N", 0.8333, 1.0, 0.122], ["N", 0.6667, 0.1667, 0.122], ["N", 0.8333, 0.5, 0.122], ["N", 0.0, 0.8333, 0.122], ["N", 1.0, 0.3333, 0.122], ["Ga", 0.1667, 0.6667, 0.163], ["Ga", 0.3333, 1.0, 0.163], ["Ga", 0.1667, 0.1667, 0.163], ["Ga", 0.3333, 0.5, 0.163], ["Ga", 0.5, 0.8333, 0.163], ["Ga", 0.5, 0.3333, 0.163], ["Ga", 0.6667, 0.6667, 0.163], ["Ga", 0.8333, 1.0, 0.163], ["Ga", 0.6667, 0.1667, 0.163], ["Ga", 0.8333, 0.5, 0.163], ["Ga", 0.0, 0.8333, 0.163], ["Ga", 1.0, 0.3333, 0.163], ["N", 0.0, 0.5, 0.1763], ["N", 0.1667, 0.8333, 0.1763], ["N", 0.0, 0.0, 0.1763], ["N", 0.1667, 0.3333, 0.1763], ["N", 0.3333, 0.6667, 0.1763], ["N", 0.3333, 0.1667, 0.1763], ["N", 0.5, 0.5, 0.1763], ["N", 0.6667, 0.8333, 0.1763], ["N", 0.5, 0.0, 0.1763], ["N", 0.6667, 0.3333, 0.1763], ["N", 0.8333, 0.6667, 0.1763], ["N", 0.8333, 0.1667, 0.1763], ["Ga", 0.0, 0.5, 0.2173], ["Ga", 0.1667, 0.8333, 0.2173], ["Ga", 0.0, 0.0, 0.2173], ["Ga", 0.1667, 0.3333, 0.2173], ["Ga", 0.3333, 0.6667, 0.2173], ["Ga", 0.3333, 0.1667, 0.2173], ["Ga", 0.5, 0.5, 0.2173], ["Ga", 0.6667, 0.8333, 0.2173], ["Ga", 0.5, 0.0, 0.2173], ["Ga", 0.6667, 0.3333, 0.2173], ["Ga", 0.8333, 0.6667, 0.2173], ["Ga", 0.8333, 0.1667, 0.2173], ["N", 0.1667, 0.6667, 0.2307], ["N", 0.3333, 1.0, 0.2307], ["N", 0.1667, 0.1667, 0.2307], ["N", 0.3333, 0.5, 0.2307], ["N", 0.5, 0.8333, 0.2307], ["N", 0.5, 0.3333, 0.2307], ["N", 0.6667, 0.6667, 0.2307], ["N", 0.8333, 1.0, 0.2307], ["N", 0.6667, 0.1667, 0.2307], ["N", 0.8333, 0.5, 0.2307], ["N", 0.0, 0.8333, 0.2307], ["N", 1.0, 0.3333, 0.2307], ["H", 0.3333, 1.0, 0.252], ["H", 0.1667, 0.1667, 0.252], ["H", 0.3333, 0.5, 0.252], ["H", 0.5, 0.8333, 0.252], ["H", 0.6667, 0.6667, 0.252], ["H", 0.6667, 0.1667, 0.252], ["H", 0.8333, 0.5, 0.252], ["H", 0.0, 0.8333, 0.252], ["H", 1.0, 0.3333, 0.252], ["P", 0.4878, 0.9043, 0.7454], ["O", 0.8701, 0.1311, 0.7278], ["O", 0.962, 0.5177, 0.6251], ["P", 0.1601, 0.6808, 0.8827], ["O", 0.4513, 0.9154, 0.7158], ["O", 0.0261, 0.9775, 0.7212], ["N", 0.5472, 0.2198, 0.8187], ["O", 0.3265, 0.1104, 0.6273], ["O", 0.1306, 0.9551, 0.9034], ["P", 0.8394, 0.8685, 0.7883], ["O", 0.6855, 0.7943, 0.9583], ["O", 0.8303, 0.511, 0.6685], ["P", 0.6518, 0.7096, 0.7078], ["P", 0.9523, 0.5983, 0.732], ["P", 0.8018, 0.0839, 0.756], ["P", 0.0287, 0.7441, 0.7836], ["O", 0.0402, 0.6376, 0.8633], ["N", 0.8157, 0.6463, 0.627], ["O", 0.7946, 0.7469, 0.7227], ["Al", 0.8518, 0.3724, 0.9468], ["P", 0.9259, 0.0464, 0.8409], ["O", 0.9905, 0.0475, 0.9642], ["P", 0.34, 0.5069, 0.6375], ["O", 0.3611, 0.9966, 0.9219], ["O", 0.7893, 0.016, 0.8594], ["O", 0.3042, 0.064, 0.7342], ["O", 0.651, 0.6446, 0.6795], ["O", 0.7335, 0.1923, 0.8425], ["O", 0.3228, 0.9426, 0.6669], ["O", 0.8689, 0.7229, 0.9624], ["N", 0.5262, 0.6419, 0.7269], ["N", 0.9862, 0.1831, 0.8247], ["O", 0.4851, 0.5392, 0.6237], ["Al", 0.671, 0.435, 0.9287], ["O", 0.4731, 0.7619, 0.8952], ["O", 0.3094, 0.6214, 0.6243], ["O", 0.7931, 0.434, 0.8305], ["O", 0.3373, 0.5096, 0.9088], ["O", 0.5011, 0.2533, 0.7667], ["P", 0.658, 0.9238, 0.6719], ["O", 0.6266, 0.3078, 0.8688], ["N", 0.3722, 0.1087, 0.8759], ["O", 0.2252, 0.3629, 0.6241], ["O", 0.4802, 0.0073, 0.964], ["O", 0.9931, 0.0181, 0.6251], ["O", 0.3176, 0.0921, 0.7909], ["O", 0.8005, 0.5028, 0.7197], ["P", 0.673, 0.2957, 0.8384], ["N", 0.7529, 0.9014, 0.6468], ["P", 0.0611, 0.3479, 0.8312], ["Al", 0.4584, 0.8956, 0.8788], ["O", 0.3447, 0.5089, 0.6678], ["Al", 0.9917, 0.9954, 0.9009], ["N", 0.2728, 0.8481, 0.8798], ["O", 0.6958, 0.3666, 0.9623], ["O", 0.127, 0.6414, 0.9132], ["O", 0.9974, 0.3874, 0.8556], ["O", 0.689, 0.8657, 0.6998], ["P", 0.4068, 0.6041, 0.7488], ["O", 0.5033, 0.8333, 0.666], ["O", 0.6829, 0.6011, 0.9275], ["O", 0.8549, 0.8477, 0.918], ["P", 0.337, 0.9847, 0.9545], ["P", 0.8265, 0.5107, 0.6358], ["O", 0.1963, 0.8486, 0.6231], ["O", 0.2145, 0.3911, 0.8361], ["P", 0.9496, 0.8408, 0.7086], ["O", 0.8262, 0.3192, 0.6954], ["O", 0.9298, 0.8263, 0.6769], ["O", 0.4486, 0.5854, 0.8594], ["P", 0.4515, 0.2435, 0.7988], ["P", 0.7467, 0.3951, 0.6935], ["Al", 0.008, 0.188, 0.9458], ["P", 0.8995, 0.059, 0.6417], ["O", 0.4555, 0.4778, 0.9624], ["O", 0.9985, 0.0061, 0.8628], ["O", 0.5399, 0.933, 0.8445], ["O", 0.6198, 0.0531, 0.8876], ["O", 0.0035, 0.5181, 0.9631], ["O", 0.1637, 0.3409, 0.9593], ["O", 0.7897, 0.1788, 0.7753], ["P", 0.3831, 0.612, 0.8846], ["O", 0.318, 0.1079, 0.9634], ["O", 0.7056, 0.7436, 0.7838], ["O", 0.9155, 0.6283, 0.762], ["O", 0.0138, 0.1521, 0.9114], ["O", 0.2307, 0.6548, 0.6934], ["O", 0.8722, 1.0, 0.7698], ["P", 0.1536, 0.522, 0.7118], ["O", 0.701, 0.3716, 0.6254], ["O", 0.9674, 0.1359, 0.6685], ["O", 0.5107, 0.3187, 0.9112], ["O", 0.8597, 0.1514, 0.6242], ["Al", 0.1584, 0.6604, 0.9492], ["O", 0.0136, 0.7407, 0.7155], ["P", 0.6716, 0.0511, 0.858], ["O", 0.8712, 0.227, 0.9588], ["Al", 0.98, 0.5223, 0.8323], ["O", 0.4039, 0.753, 0.756], ["O", 0.4002, 0.5393, 0.7755], ["O", 0.2957, 0.6273, 0.96], ["Al", 0.9094, 0.218, 0.6945], ["O", 0.9979, 0.6691, 0.8112], ["O", 0.4639, 0.9872, 0.6237], ["Al", 0.3604, 0.8247, 0.6849], ["P", 0.3276, 0.9753, 0.6358], ["O", 0.0819, 0.3822, 0.6969], ["O", 0.2481, 0.6117, 0.8718], ["O", 0.4142, 0.351, 0.8078], ["Al", 0.7841, 0.7442, 0.6546], ["O", 0.6431, 0.9498, 0.7498], ["N", 0.2074, 0.8355, 0.9624], ["O", 0.7151, 0.0752, 0.6776], ["O", 0.2649, 0.5176, 0.732], ["Al", 0.3223, 0.4876, 0.9464], ["P", 0.2721, 0.9825, 0.8943], ["P", 0.476, 0.2686, 0.8812], ["O", 0.4287, 0.3515, 0.8642], ["Al", 0.3819, 0.4285, 0.8379], ["O", 0.5964, 0.3266, 0.6907], ["P", 0.7735, 0.7445, 0.9415], ["P", 0.3796, 0.0911, 0.76], ["N", 0.0491, 0.5383, 0.7322], ["O", 0.4593, 0.0027, 0.7648], ["O", 0.9748, 0.8563, 0.7846], ["O", 0.8557, 0.9183, 0.8201], ["O", 0.0505, 0.4418, 0.8084], ["O", 0.8099, 0.4197, 0.9159], ["O", 0.17, 0.8138, 0.7721]]}, "definitions": "The barrier for holes is the channel's valence edge less the insulator's, and that for electrons is the insulator's conduction edge less the channel's. By our own rule, the glass's valence edge passes over one filled level for every 20 anions, which in oxides usually puts it 0.2 to 0.7 eV under the highest, and with nitrogen can put it further. Its conduction edge passes over up to as many empty levels that are spread over fewer than ten atoms.", "run_times": ["r²SCAN and HSE06 on the channel's crystal (4 atoms): 11 s on 16 vCPUs (Intel Xeon).", "melt, quench and vibrations of the glass with PET-MAD, 6 runs (115 atoms): 2,395 to 2,851 s each on 4 vCPUs (AMD EPYC).", "r²SCAN relaxation of the glass in the DFT code, 5 runs (115 atoms): 349 to 838 s each on 16 vCPUs (Intel Xeon).", "levels of the glass in the DFT code, once with HSE06 and twice with dielectric-dependent PBE0, 5 runs (115 atoms): 348 to 466 s each on 16 vCPUs (Intel Xeon).", "r²SCAN relaxation of the glass in the DFT code, with no result: 1,314 s on 16 vCPUs (Intel Xeon).", "melt and quench of the insulator on the channel with PET-MAD, 10 runs (297 atoms): 1,341 to 1,916 s each on 16 vCPUs (AMD EPYC).", "r²SCAN relaxation of the stack in the DFT code, 10 runs (387 atoms): 606 to 2,445 s each on 16 vCPUs (Intel Xeon)."]}